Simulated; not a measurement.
{"formula": "Sc3TiRh4", "space_group": "P4/mmm", "property": "plasma frequency and Fermi velocity", "method": {"name": "r²SCAN", "program": "The DFT code and BoltzTraP2 26.3.1", "known_error": "In our tests on 28 metals, its plasma frequencies missed the measured ones by 13% in the median and were mostly too high, most of all in the magnets Fe and FeSn, at 1.7 and 2.6 times the measured."}, "notes": ["BoltzTraP2 interpolated the bands from 396 irreducible k-points. The sums over the Fermi surface are at 300 K, without spin–orbit coupling. The plasma frequency is Drude's, unscreened. All electrons are taken to have one mean free path λ, which isn't calculated. Correlations that make electrons heavier are left out."], "values": {"plasma_frequency_eV": 3.73, "rms_fermi_velocity_1e5_m_per_s": 3.63, "resistivity_times_mean_free_path_1e-16_ohm_m2": 14.1, "lowest_plasma_frequency_eV": 3.29, "highest_plasma_frequency_eV": 4.48, "resistivity_times_mean_free_path_along_best_axis_1e-16_ohm_m2": 10.6, "resistivity_times_mean_free_path_along_worst_axis_1e-16_ohm_m2": 16.9}, "structure": {"cell": {"a": 3.162, "c": 12.9}, "sites": [["Sc", "1a", 0, 0, 0], ["Sc", "2g", 0, 0, 0.2524], ["Ti", "1b", 0, 0, 0.5], ["Rh", "2h", 0.5, 0.5, 0.1279], ["Rh", "2h", 0.5, 0.5, 0.3859]], "relaxed_in": "r²SCAN", "starting_structure": "a calculated one from the Alexandria database"}, "ground_state": {"method": "r²SCAN", "program": "dft", "energy_above_hull_meV_per_atom": 15, "magnetic_order": "none"}, "notes_on_the_results": {"notes": ["The plasma frequency is 3.29 eV in the ab plane and 4.48 along c, with a root mean square of 3.73. On their own k-mesh, these sums have 0.65 states per eV and atom at the Fermi level.", "The resistivity times λ is 16.9 × 10⁻¹⁶ Ω m² in the ab plane and 10.6 along c, with a harmonic mean of 14.1."]}, "run_times": {"this_property": ["r²SCAN single point with band energies, 2 runs (8 atoms, 324 k-points): 15 s (bands at 77 k-points) and 18 s (bands at 180 k-points) on 4 vCPUs (AMD EPYC).", "r²SCAN single point with band energies, 3 runs (8 atoms, 324 k-points): from 10 s to 11 s (both of those: bands at 320 k-points) on 16 vCPUs (AMD EPYC), summing to 31 s.", "BoltzTraP2, band interpolation and Boltzmann transport, 3 runs (8 atoms, 8 bands): from 5 s (180 irreducible k-points) to 7 s (396 irreducible k-points) on 4 vCPUs (AMD EPYC), summing to 18 s.", "Together these used 12 vCPU-minutes."]}}